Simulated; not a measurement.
{"formula": "La2PS", "space_group": "Pmmn", "property": "Bader charges", "method": {"name": "r²SCAN+rVV10, with Bader's analysis of the density", "program": "our DFT code", "known_error": "In our tests on over 100 crystals, our DFT code's and VASP's mean charges of an element differed by 0.01 e in the median, and by about 0.3 e at most, in perchlorates, where our DFT code's match a calculation with all the electrons."}, "notes": ["A Bader charge is not an oxidation state: in a salt it's usually smaller, and in an alloy it also counts how the atoms share the space.", "Our own script averages the atoms' charges, and gives any maximum of the density on a bond between two like atoms of a non-metal or metalloid to those atoms.", "Electrons between the atoms, as in an electride, count as an atom's unless the density has a maximum there."], "values": {"mean_charges_e": {"La": 1.65, "P": -1.82, "S": -1.48}, "mean_basin_volumes_Å3": {"La": 22.5, "P": 31.6, "S": 29.3}}, "structure": {"origin_choice": 2, "cell": {"a": 4.217, "b": 5.955, "c": 8.429}, "sites": [["La", "2a", 0.25, 0.25, 0.1203], ["La", "2a", 0.25, 0.25, 0.6297], ["P", "2b", 0.25, 0.75, 0.1289], ["S", "2b", 0.25, 0.75, 0.623]], "relaxed_in": "r²SCAN+rVV10", "starting_structure": "a calculated one from the Alexandria database"}, "ground_state": {"method": "r²SCAN+rVV10", "program": "our DFT code", "energy_above_hull_meV_per_atom": 0, "magnetic_order": "none"}, "run_times": {"this_property": ["Our DFT code, r²SCAN+rVV10 single point with Bader charges (8 atoms, 420 k-points): 26 s on 4 vCPUs (AMD EPYC)."]}}